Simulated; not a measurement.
{"material": "amorphous SiO₂/largely crystalline HfO₂ with an oxide layer of 75% Nd and 25% Sr", "family": "dipole layers between amorphous silica and largely crystalline hafnia", "design": {"dopant": "Nd", "codopant": "Sr", "share": 25}, "added_cations_1e14_per_cm2": {"Nd": 5.44, "Sr": 1.81}, "method": "Learned potentials made this structure. NEP89 quenched the two films, and PET-MAD relaxed them, and then, with every mass set to 25 u, melted the middle of the stack at 5000 K, held it at 3200 K for 4.5 ps, cooled it to 1400 K in 9 ps and then to 100 K, and relaxed it. r²SCAN in our DFT code at 500 eV (PAW, Γ point, dipole correction) then relaxed it for up to 12 steps, towards 0.12 eV/Å. Atoms tagged 0 stayed where the potentials put them, and those tagged 2 moved as one body. The undoped stacks' and crystalline oxides' values were calculated beforehand in our DFT code, with the same PAW files. A threshold shift is the vacuum step of a blank, which is the same stack with a layer of HfO₂, less this stack's. The learned potential is poor for open 4f shells, so it melted La in place of Nd, and only the DFT relaxation tells the two apart. There Nd is trivalent, with its 4f electrons held in the core, so their levels are left out of the gap.", "check_against_measurements": "This method missed its check: for six elements, differences between mean shifts were 0.32 V off, where 0.25 was allowed and predicting no change gives 0.44. That supports a large change's direction, and not its size. The other quantities are unchecked. No measured shift was compared for Nd. Measured with Sr alone, in other stacks: the most negative of five caps of unknown dose (Kirsch et al., Applied Physics Letters, 2008), whose shifts were 0.25 to 0.6 V in size (Sivasubramani et al., VLSI Symposium 2007).", "limits": "There is no silicon channel, gate metal or fixed charge, and the layer was put at the interface by hand. The potentials have no explicit long-range electrostatics. PET-MAD's energies favour large dipoles more than r²SCAN's do, so it probably exaggerates differences between layers. The slab's free faces can set its gap. The melt's height is fixed by an assumed volume for each oxide, which the added thickness mostly repeats.", "note": "This is one small glass. Its step scatters from glass to glass by 0.6 to 1.2 V, depending on the layer, so only the mean of many is a prediction. A state's shares are as our DFT code divides it among the atoms, and another division would give other shares.", "caution": "Some of these results are doubtful; see the notes after them.", "zero_of_the_shifts": "The blank only adds HfO₂ to HfO₂, which should shift nothing, yet its vacuum step lies 0.26 ± 0.05 V from that of the stack with no layer, for an unknown cause. So the zero of these shifts is unsure by about that much, and those from the blank were mostly more negative than the measured ones.", "threshold_shift_of_all_cells_V": {"mean": -0.916, "standard_error": 0.079, "cells": 127, "mean_from_the_stack_with_no_layer": -0.652}, "r2SCAN": {"vacuum_step_hafnia_less_silica_eV": -0.563, "slab_gap_eV": 4.198, "highest_filled_state_shares": {"O": 0.95, "Si": 0.01, "Hf": 0.03, "Nd": 0.01, "Sr": 0.0}, "lowest_empty_state_shares": {"O": 0.58, "Si": 0.1, "Hf": 0.03, "Nd": 0.24, "Sr": 0.05}, "threshold_shift_V": -0.322, "largest_force_left_eV_per_angstrom": 0.087, "dopants": {"Nd": {"effective_coordination_number": 5.93, "oxygen_bond_angstrom": 2.407, "share_of_its_oxygens_on_Si": 0.38, "share_of_its_oxygens_on_Hf": 0.66}, "Sr": {"effective_coordination_number": 4.4, "oxygen_bond_angstrom": 2.472, "share_of_its_oxygens_on_Si": 0.75, "share_of_its_oxygens_on_Hf": 0.38}}, "Si_O_Si_bridges": 42, "oxygens_on_one_Si": 12, "O_O_bonds": 0}, "structure_from_the_learned_potentials": {"cell_angstrom": [10.5, 10.5, 29.0], "elements": "O Si O O O O Si O O O Si O O Si O O Si Si Si O O Si O O O Si Si O Si O O O Si O O Si Si O O Si O Si O Si O O O O Si Si O O Si O O Si O O Si O O O O O O O Si O O O Si O O O Hf O O O O O Hf O O Hf O O Hf O O O Hf O O O Hf O O O Hf O Hf O O O O O O O O O O O Hf O O Hf Hf Hf O O Hf O O Hf Hf Hf Hf Hf Hf Hf O O O Hf Hf Hf O O O O O O Hf O Nd Nd O O O O O O Nd Nd Nd O O O O Sr Sr O Nd", "tags": "0100100010110011011101001011001101001001100010000001001000010111011011111122122211121122122121122121112221121222221121222221212221111111211112121111111111111111111", "positions_angstrom": [[7.891, 5.193, 6.183], [9.311, 1.86, 10.478], [6.822, 0.282, 7.913], [1.609, 0.13, 7.863], [2.306, 1.338, 9.884], [0.536, 1.276, 5.742], [8.693, 3.921, 6.847], [8.406, 7.182, 7.884], [3.685, 7.537, 9.987], [0.491, 7.145, 7.776], [9.089, 4.616, 9.929], [7.898, 1.837, 9.687], [2.058, 3.404, 5.233], [9.74, 7.282, 8.823], [9.888, 6.013, 9.882], [6.968, 9.153, 9.948], [4.563, 2.6, 8.121], [3.032, 8.049, 11.413], [2.72, 3.602, 13.51], [7.587, 4.681, 10.499], [5.439, 8.671, 7.616], [7.956, 8.348, 10.913], [3.94, 5.146, 5.094], [1.858, 6.798, 5.504], [3.188, 5.067, 9.708], [4.308, 0.776, 5.793], [6.369, 5.701, 10.454], [4.097, 8.154, 12.624], [6.03, 9.64, 8.766], [7.02, 7.79, 5.71], [6.155, 1.716, 13.854], [4.122, 0.834, 11.874], [7.302, 1.797, 8.179], [9.391, 8.4, 9.979], [4.41, 7.724, 5.348], [0.564, 7.515, 6.18], [6.726, 2.8, 14.936], [9.622, 7.086, 5.552], [4.414, 2.258, 5.044], [3.94, 4.021, 10.698], [7.042, 6.989, 11.205], [1.221, 1.483, 8.666], [6.127, 2.892, 8.219], [3.434, 6.524, 5.83], [3.132, 5.074, 14.01], [3.928, 3.719, 7.167], [5.436, 10.142, 5.436], [4.317, 1.161, 7.384], [8.194, 6.815, 6.304], [3.628, 3.622, 5.578], [8.135, 2.38, 6.895], [1.091, 3.609, 13.336], [0.884, 2.815, 6.162], [3.536, 6.479, 7.44], [10.264, 1.329, 9.262], [1.424, 10.497, 6.241], [8.848, 4.271, 8.408], [2.868, 0.084, 5.505], [5.616, 8.594, 5.999], [9.792, 3.421, 10.745], [0.703, 9.109, 5.923], [6.334, 2.357, 16.451], [3.223, 3.431, 11.97], [4.705, 10.286, 9.53], [10.112, 3.799, 6.074], [4.264, 2.79, 9.704], [3.962, 6.314, 8.985], [1.507, 2.741, 7.678], [5.603, 6.035, 9.064], [8.359, 2.427, 14.74], [3.506, 0.354, 10.496], [2.521, 9.577, 10.94], [2.814, 0.018, 15.986], [10.163, 8.458, 19.779], [10.041, 0.611, 22.426], [8.293, 9.995, 22.14], [10.022, 6.015, 20.3], [6.541, 9.673, 23.951], [8.292, 7.272, 21.947], [8.289, 2.022, 21.94], [9.728, 9.927, 18.434], [10.269, 3.231, 19.575], [5.137, 3.891, 19.139], [4.79, 8.526, 23.529], [0.846, 2.655, 16.325], [2.772, 8.534, 19.813], [1.29, 8.528, 23.532], [1.29, 4.749, 22.142], [4.609, 6.35, 18.126], [4.79, 9.996, 22.137], [8.29, 3.273, 23.526], [8.351, 6.276, 17.956], [8.291, 4.747, 22.14], [1.501, 5.904, 18.276], [4.683, 7.508, 19.742], [3.042, 1.98, 23.896], [3.045, 7.232, 23.904], [3.408, 3.907, 16.915], [6.54, 5.86, 22.431], [10.06, 0.702, 20.254], [8.383, 7.242, 19.677], [8.542, 1.069, 18.17], [4.788, 4.748, 22.141], [6.537, 7.232, 23.899], [6.54, 1.981, 23.894], [3.046, 0.698, 20.281], [1.546, 1.095, 18.131], [4.787, 7.273, 21.944], [0.779, 8.532, 14.282], [4.788, 2.022, 21.94], [10.037, 1.979, 23.899], [1.29, 9.997, 22.139], [3.04, 0.611, 22.425], [1.287, 7.275, 21.95], [9.971, 4.738, 15.333], [8.424, 2.208, 19.75], [8.292, 8.525, 23.53], [0.817, 9.857, 15.681], [3.039, 9.674, 23.952], [1.287, 2.024, 21.942], [4.789, 3.273, 23.526], [10.042, 9.672, 23.955], [10.038, 7.23, 23.908], [1.235, 2.0, 19.88], [10.04, 5.863, 22.434], [1.22, 7.205, 19.815], [1.289, 3.275, 23.528], [6.542, 0.61, 22.424], [3.039, 5.863, 22.433], [2.935, 10.02, 18.447], [6.501, 6.613, 20.221], [4.852, 9.157, 18.553], [6.489, 1.267, 20.112], [2.752, 2.106, 16.531], [3.28, 4.888, 18.619], [4.643, 2.133, 19.8], [6.54, 4.421, 23.954], [4.202, 1.245, 17.987], [3.12, 6.102, 20.349], [6.428, 4.392, 14.843], [6.294, 9.809, 15.205], [10.04, 4.42, 23.956], [10.32, 2.898, 14.688], [3.038, 4.421, 23.956], [6.415, 4.768, 17.404], [0.368, 9.577, 12.178], [1.6, 7.431, 11.822], [8.449, 8.888, 12.328], [9.396, 0.973, 11.782], [3.159, 2.349, 14.484], [2.765, 3.281, 19.767], [7.949, 9.003, 18.733], [10.018, 4.691, 17.72], [6.473, 0.071, 17.463], [8.108, 0.105, 14.121], [9.433, 9.876, 16.365], [5.207, 4.941, 11.348], [7.928, 3.714, 18.65], [0.175, 0.703, 14.267], [0.933, 6.139, 13.824], [5.18, 6.121, 13.633], [1.167, 9.114, 17.676], [4.416, 0.127, 13.945]]}, "structure_after_r2SCAN": {"cell_angstrom": [10.5, 10.5, 29.0], "elements": "O Si O O O O Si O O O Si O O Si O O Si Si Si O O Si O O O Si Si O Si O O O Si O O Si Si O O Si O Si O Si O O O O Si Si O O Si O O Si O O Si O O O O O O O Si O O O Si O O O Hf O O O O O Hf O O Hf O O Hf O O O Hf O O O Hf O O O Hf O Hf O O O O O O O O O O O Hf O O Hf Hf Hf O O Hf O O Hf Hf Hf Hf Hf Hf Hf O O O Hf Hf Hf O O O O O O Hf O Nd Nd O O O O O O Nd Nd Nd O O O O Sr Sr O Nd", "tags": "0100100010110011011101001011001101001001100010000001001000010111011011111122122211121122122121122121112221121222221121222221212221111111211112121111111111111111111", "positions_angstrom": [[7.891, 5.193, 6.183], [9.295, 1.872, 10.472], [6.822, 0.282, 7.913], [1.609, 0.13, 7.863], [2.329, 1.389, 9.84], [0.536, 1.276, 5.742], [8.693, 3.921, 6.847], [8.406, 7.182, 7.884], [3.66, 7.578, 9.964], [0.491, 7.145, 7.776], [9.062, 4.621, 9.931], [7.89, 1.844, 9.68], [2.058, 3.404, 5.233], [9.74, 7.282, 8.823], [9.855, 6.021, 9.885], [6.96, 9.158, 9.951], [4.563, 2.6, 8.121], [2.927, 8.104, 11.346], [2.568, 3.678, 13.382], [7.556, 4.678, 10.489], [5.439, 8.671, 7.616], [7.957, 8.355, 10.903], [3.94, 5.146, 5.094], [1.858, 6.798, 5.504], [3.158, 5.103, 9.676], [4.308, 0.776, 5.793], [6.348, 5.71, 10.463], [3.948, 8.256, 12.587], [6.03, 9.64, 8.766], [7.02, 7.79, 5.71], [6.12, 1.725, 13.589], [4.081, 0.862, 11.8], [7.302, 1.797, 8.179], [9.389, 8.421, 9.959], [4.41, 7.724, 5.348], [0.564, 7.515, 6.18], [6.546, 2.797, 14.738], [9.622, 7.086, 5.552], [4.414, 2.258, 5.044], [3.902, 4.058, 10.667], [7.05, 6.999, 11.196], [1.221, 1.483, 8.666], [6.127, 2.892, 8.219], [3.434, 6.524, 5.83], [3.021, 5.145, 13.858], [3.928, 3.719, 7.167], [5.436, 10.142, 5.436], [4.317, 1.161, 7.384], [8.194, 6.815, 6.304], [3.628, 3.622, 5.578], [8.135, 2.38, 6.895], [0.942, 3.711, 13.234], [0.884, 2.815, 6.162], [3.536, 6.479, 7.44], [10.272, 1.318, 9.283], [1.424, 10.497, 6.241], [8.848, 4.271, 8.408], [2.868, 0.084, 5.505], [5.616, 8.594, 5.999], [9.768, 3.427, 10.741], [0.703, 9.109, 5.923], [5.913, 2.315, 16.155], [3.098, 3.456, 11.868], [4.692, 10.279, 9.499], [10.112, 3.799, 6.074], [4.276, 2.835, 9.691], [3.954, 6.342, 8.985], [1.507, 2.741, 7.678], [5.592, 6.06, 9.071], [8.194, 2.458, 14.732], [3.481, 0.36, 10.446], [2.429, 9.624, 10.843], [2.625, 0.029, 15.771], [9.663, 8.534, 19.415], [9.552, 0.688, 21.952], [7.804, 10.071, 21.665], [9.568, 6.092, 19.748], [6.052, 9.749, 23.477], [7.803, 7.348, 21.473], [7.8, 2.098, 21.466], [9.277, 9.979, 18.063], [9.787, 3.26, 19.138], [4.636, 4.063, 18.897], [4.301, 8.602, 23.054], [0.679, 3.025, 16.237], [2.409, 8.593, 19.545], [0.801, 8.604, 23.058], [0.801, 4.825, 21.668], [4.156, 6.423, 17.625], [4.301, 10.072, 21.663], [7.801, 3.349, 23.052], [7.773, 6.348, 17.512], [7.802, 4.823, 21.666], [1.032, 6.007, 17.738], [4.239, 7.498, 19.312], [2.553, 2.056, 23.421], [2.556, 7.308, 23.43], [3.397, 3.944, 16.497], [6.052, 5.937, 21.957], [9.574, 0.751, 19.812], [7.893, 7.302, 19.23], [8.093, 1.098, 17.73], [4.299, 4.824, 21.666], [6.048, 7.309, 23.425], [6.051, 2.057, 23.42], [2.552, 0.803, 19.845], [0.99, 0.923, 17.661], [4.298, 7.349, 21.47], [0.672, 8.632, 14.073], [4.299, 2.098, 21.466], [9.548, 2.055, 23.424], [0.801, 10.073, 21.665], [2.551, 0.688, 21.951], [0.798, 7.351, 21.475], [9.666, 4.88, 15.061], [7.945, 2.263, 19.296], [7.803, 8.601, 23.056], [0.641, 9.901, 15.515], [2.55, 9.75, 23.478], [0.798, 2.1, 21.468], [4.3, 3.349, 23.052], [9.553, 9.748, 23.481], [9.549, 7.306, 23.434], [0.734, 2.0, 19.372], [9.551, 5.939, 21.96], [0.783, 7.379, 19.257], [0.8, 3.351, 23.054], [6.053, 0.686, 21.95], [2.55, 5.939, 21.958], [2.581, 10.024, 18.138], [6.034, 6.623, 19.794], [4.449, 9.162, 18.181], [6.013, 1.327, 19.647], [2.504, 2.201, 16.301], [2.771, 4.999, 18.066], [4.193, 2.272, 19.395], [6.051, 4.497, 23.479], [3.838, 1.266, 17.664], [2.631, 6.115, 19.84], [6.244, 4.394, 14.657], [6.12, 9.838, 14.997], [9.551, 4.496, 23.482], [10.132, 3.048, 14.584], [2.549, 4.497, 23.481], [5.876, 4.766, 17.06], [0.304, 9.621, 12.068], [1.487, 7.48, 11.685], [8.458, 8.931, 12.299], [9.346, 0.987, 11.775], [2.97, 2.369, 14.301], [2.226, 3.239, 18.926], [7.486, 9.079, 18.323], [9.495, 4.844, 17.445], [6.03, 0.108, 17.192], [8.003, 0.181, 14.011], [9.185, 9.83, 16.026], [5.16, 4.977, 11.343], [7.45, 3.783, 18.253], [0.069, 0.841, 14.227], [0.806, 6.23, 13.75], [5.064, 6.262, 13.599], [0.88, 8.908, 17.464], [4.309, 0.229, 13.874]]}, "notes_on_the_results": {"known_limit": "Where our DFT code holds a lanthanide's 4f shell in the core, it uses pslibrary's PAW files with an added f projector. That projector was set by agreement with VASP, so a repeat in VASP isn't wholly independent. "}, "run_times": ["melt and quench of 2 cells with the learned potential PET-MAD, 64 runs (163 atoms): 2,033 to 6,012 s each on 4 vCPUs (AMD EPYC, Intel Xeon).", "r²SCAN relaxation in our DFT code, 127 runs (163 atoms): 137 to 803 s each on 16 vCPUs (AMD EPYC, Intel Xeon).", "HSE06 single point in our DFT code, 4 runs (163 atoms): 498 to 912 s each on 16 vCPUs (AMD EPYC, Intel Xeon)."]}